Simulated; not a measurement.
{"material": "amorphous SiO₂/largely crystalline HfO₂ with an oxide layer of 50% Sm and 50% Ti", "family": "dipole layers between amorphous silica and largely crystalline hafnia", "design": {"dopant": "Ti", "codopant": "Sm", "share": 50}, "added_cations_1e14_per_cm2": {"Sm": 3.63, "Ti": 3.63}, "method": "Learned potentials made this structure. NEP89 quenched the two films, and PET-MAD relaxed them, and then, with every mass set to 25 u, melted the middle of the stack at 5000 K, held it at 3200 K for 4.5 ps, cooled it to 1400 K in 9 ps and then to 100 K, and relaxed it. r²SCAN in our DFT code at 500 eV (PAW, Γ point, dipole correction) then relaxed it for up to 12 steps, towards 0.12 eV/Å. Atoms tagged 0 stayed where the potentials put them, and those tagged 2 moved as one body. The undoped stacks' and crystalline oxides' values were calculated beforehand in our DFT code, with the same PAW files. A threshold shift is the vacuum step of a blank, which is the same stack with a layer of HfO₂, less this stack's. The learned potential is poor for open 4f shells, so it melted Y in place of Sm, and only the DFT relaxation tells the two apart. There Sm is trivalent, with its 4f electrons held in the core, so their levels are left out of the gap.", "check_against_measurements": "This method missed its check: for six elements, differences between mean shifts were 0.32 V off, where 0.25 was allowed and predicting no change gives 0.44. That supports a large change's direction, and not its size. The other quantities are unchecked. No measured shift was compared for Sm. Measured with Ti alone, in other stacks: about +0.25 V for 1 nm of its oxide (Maeng et al., Applied Physics Letters 96, 082905, 2010).", "limits": "There is no silicon channel, gate metal or fixed charge, and the layer was put at the interface by hand. The potentials have no explicit long-range electrostatics. PET-MAD's energies favour large dipoles more than r²SCAN's do, so it probably exaggerates differences between layers. The slab's free faces can set its gap. The melt's height is fixed by an assumed volume for each oxide, which the added thickness mostly repeats.", "note": "This is one small glass. Its step scatters from glass to glass by 0.6 to 1.2 V, depending on the layer, so only the mean of many is a prediction. A state's shares are as our DFT code divides it among the atoms, and another division would give other shares.", "caution": "Some of these results are doubtful; see the notes after them.", "zero_of_the_shifts": "The blank only adds HfO₂ to HfO₂, which should shift nothing, yet its vacuum step lies 0.26 ± 0.05 V from that of the stack with no layer, for an unknown cause. So the zero of these shifts is unsure by about that much, and those from the blank were mostly more negative than the measured ones. This layer's mean shift is negative from the blank and positive from the stack with no layer, so the calculation doesn't show which way it moves a threshold.", "threshold_shift_of_all_cells_V": {"mean": -0.202, "standard_error": 0.065, "cells": 126, "mean_from_the_stack_with_no_layer": 0.062}, "r2SCAN": {"vacuum_step_hafnia_less_silica_eV": -0.4, "slab_gap_eV": 3.038, "highest_filled_state_shares": {"O": 0.94, "Si": 0.0, "Hf": 0.05, "Sm": 0.0, "Ti": 0.0}, "lowest_empty_state_shares": {"O": 0.21, "Si": 0.0, "Hf": 0.02, "Sm": 0.01, "Ti": 0.75}, "threshold_shift_V": -1.218, "largest_force_left_eV_per_angstrom": 0.108, "dopants": {"Sm": {"effective_coordination_number": 5.35, "oxygen_bond_angstrom": 2.319, "share_of_its_oxygens_on_Si": 0.3, "share_of_its_oxygens_on_Hf": 0.55}, "Ti": {"effective_coordination_number": 5.0, "oxygen_bond_angstrom": 1.933, "share_of_its_oxygens_on_Si": 0.11, "share_of_its_oxygens_on_Hf": 0.67}}, "Si_O_Si_bridges": 45, "oxygens_on_one_Si": 6, "O_O_bonds": 0}, "structure_from_the_learned_potentials": {"cell_angstrom": [10.5, 10.5, 30.0], "elements": "O O O O O O Si Si O Si Si O Si Si O O O Si O O O O O Si O Si O O O O O O Si O O Si Si Si O Si O O O O Si O O O Si O O Si Si Si O Si O O O Si O Si O O O Si O O O Si O O O Hf O Hf O O Hf O O O O O Hf Hf O O O O O O Hf O Hf O O O O Hf O O O O O O Hf Hf Hf Hf O O Hf O O O Hf Hf O O O Hf O O O Hf Hf Hf O Hf O O O Hf Hf O O Hf O O O O O Hf O Sm O O O O O O O O O Ti O Ti O Sm O Ti Sm Ti Sm O", "tags": "0100101101011100000011111000011001011101100101010000111000100011111111112112211222121222121121121111222111121211222221222121222221211211121121111111111111111111111111", "positions_angstrom": [[6.141, 8.973, 7.78], [10.19, 3.756, 12.716], [9.391, 1.949, 9.539], [10.166, 5.298, 6.733], [0.955, 7.78, 10.361], [6.963, 2.756, 8.892], [8.347, 3.191, 9.593], [0.653, 9.997, 13.548], [1.742, 6.793, 5.961], [4.382, 8.837, 11.011], [8.683, 5.002, 7.34], [8.804, 0.455, 11.579], [8.566, 3.729, 12.576], [5.729, 8.066, 16.053], [5.403, 3.307, 6.934], [3.148, 7.397, 8.138], [1.824, 9.548, 8.462], [3.17, 6.574, 6.734], [3.683, 3.306, 8.912], [4.172, 9.455, 9.529], [5.791, 9.132, 11.792], [8.117, 2.355, 13.402], [8.484, 4.446, 15.191], [3.36, 3.368, 10.545], [4.286, 7.191, 10.804], [0.199, 6.823, 6.484], [8.494, 9.266, 7.056], [4.538, 7.1, 6.005], [6.724, 8.22, 5.484], [3.716, 1.444, 13.592], [1.82, 4.132, 13.926], [7.877, 6.436, 7.118], [0.592, 8.653, 9.05], [1.935, 3.971, 11.154], [10.077, 9.801, 9.533], [9.035, 0.421, 9.98], [0.19, 7.393, 11.736], [6.448, 8.964, 13.26], [7.638, 0.006, 9.294], [7.767, 6.517, 12.048], [4.397, 7.34, 16.618], [3.407, 5.007, 6.985], [8.854, 4.558, 8.913], [0.922, 6.101, 12.373], [5.357, 8.448, 6.422], [7.946, 5.166, 12.914], [4.016, 9.436, 6.764], [1.386, 0.603, 12.592], [8.147, 7.855, 6.274], [7.968, 3.675, 6.654], [6.979, 1.038, 6.946], [7.304, 10.127, 7.767], [3.011, 0.793, 12.322], [5.148, 5.828, 10.403], [7.267, 10.334, 13.664], [4.506, 4.257, 7.901], [0.11, 7.644, 7.886], [5.345, 5.358, 8.814], [7.429, 7.686, 13.115], [3.329, 9.028, 8.213], [9.567, 7.525, 5.506], [6.842, 2.643, 7.282], [8.009, 3.438, 11.117], [9.736, 0.297, 14.035], [3.368, 9.716, 11.93], [8.472, 0.763, 13.107], [4.454, 4.5, 11.096], [5.524, 8.69, 14.553], [6.633, 6.201, 10.943], [1.179, 4.508, 12.496], [0.185, 8.669, 12.727], [3.356, 1.822, 11.058], [10.379, 3.531, 24.514], [1.507, 6.217, 17.029], [8.762, 8.333, 18.874], [10.377, 10.222, 22.989], [5.128, 9.104, 22.701], [6.841, 5.229, 20.842], [4.977, 6.493, 20.413], [5.127, 6.382, 22.502], [5.128, 3.852, 22.692], [6.875, 3.532, 24.511], [5.308, 2.716, 18.914], [8.627, 9.107, 22.696], [5.074, 1.308, 20.482], [6.877, 4.97, 22.982], [10.38, 6.338, 24.454], [10.375, 1.088, 24.466], [5.247, 0.09, 18.846], [1.626, 9.102, 22.697], [10.382, 5.271, 20.818], [3.431, 5.144, 20.842], [1.626, 7.63, 24.086], [3.376, 0.086, 20.942], [3.349, 3.748, 18.918], [8.628, 3.857, 22.7], [0.07, 6.863, 15.933], [1.796, 5.284, 18.916], [10.429, 2.456, 20.676], [6.911, 9.37, 19.116], [5.135, 1.131, 22.505], [8.627, 6.384, 22.499], [3.374, 8.778, 24.516], [6.905, 10.392, 20.878], [3.21, 5.094, 16.515], [3.699, 0.027, 16.577], [6.94, 3.928, 19.318], [1.627, 2.383, 24.09], [8.719, 6.818, 20.367], [5.127, 7.631, 24.088], [5.417, 4.14, 15.283], [8.181, 0.382, 18.642], [10.38, 4.968, 22.982], [3.378, 6.335, 24.458], [1.632, 6.379, 22.5], [10.376, 8.779, 24.513], [3.377, 10.216, 22.988], [1.693, 0.114, 16.596], [6.877, 6.338, 24.457], [6.878, 8.78, 24.514], [8.628, 1.136, 22.505], [1.664, 1.23, 20.332], [1.629, 3.85, 22.696], [3.463, 7.698, 20.244], [3.379, 3.529, 24.513], [3.378, 4.968, 22.983], [8.626, 7.634, 24.084], [5.129, 2.384, 24.087], [3.38, 1.087, 24.457], [8.67, 1.404, 20.379], [1.623, 1.13, 22.508], [0.14, 4.589, 17.127], [6.675, 7.66, 20.161], [6.878, 10.222, 22.99], [10.445, 3.97, 19.236], [0.014, 7.821, 20.559], [1.542, 2.745, 18.816], [8.628, 2.384, 24.091], [5.005, 5.326, 18.644], [10.315, 10.412, 20.614], [6.882, 1.089, 24.465], [3.676, 2.589, 17.184], [3.369, 2.498, 20.476], [1.74, 6.725, 20.372], [6.914, 4.347, 17.261], [3.408, 3.023, 15.02], [1.258, 7.723, 18.413], [8.686, 2.972, 18.969], [6.278, 1.539, 16.234], [10.276, 9.809, 17.159], [6.594, 9.119, 16.974], [1.45, 9.622, 14.868], [1.436, 1.871, 15.794], [6.923, 2.44, 20.743], [1.573, 10.458, 18.731], [4.861, 1.172, 17.327], [8.691, 5.538, 18.856], [5.091, 5.468, 16.649], [8.757, 2.156, 16.118], [8.71, 6.056, 16.653], [6.63, 6.682, 16.04], [0.094, 9.165, 18.975], [10.422, 3.324, 15.318], [7.19, 3.287, 15.824], [8.355, 0.136, 16.466], [9.164, 6.955, 11.351]]}, "structure_after_r2SCAN": {"cell_angstrom": [10.5, 10.5, 30.0], "elements": "O O O O O O Si Si O Si Si O Si Si O O O Si O O O O O Si O Si O O O O O O Si O O Si Si Si O Si O O O O Si O O O Si O O Si Si Si O Si O O O Si O Si O O O Si O O O Si O O O Hf O Hf O O Hf O O O O O Hf Hf O O O O O O Hf O Hf O O O O Hf O O O O O O Hf Hf Hf Hf O O Hf O O O Hf Hf O O O Hf O O O Hf Hf Hf O Hf O O O Hf Hf O O Hf O O O O O Hf O Sm O O O O O O O O O Ti O Ti O Sm O Ti Sm Ti Sm O", "tags": "0100101101011100000011111000011001011101100101010000111000100011111111112112211222121222121121121111222111121211222221222121222221211211121121111111111111111111111111", "positions_angstrom": [[6.141, 8.973, 7.78], [10.256, 3.744, 12.64], [9.391, 1.949, 9.539], [10.166, 5.298, 6.733], [0.997, 7.746, 10.32], [6.963, 2.756, 8.892], [8.344, 3.193, 9.614], [0.759, 9.929, 13.49], [1.742, 6.793, 5.961], [4.384, 8.784, 10.996], [8.683, 5.002, 7.34], [8.834, 0.417, 11.569], [8.629, 3.703, 12.608], [5.947, 7.838, 16.038], [5.403, 3.307, 6.934], [3.148, 7.397, 8.138], [1.824, 9.548, 8.462], [3.17, 6.574, 6.734], [3.683, 3.306, 8.912], [4.172, 9.455, 9.529], [5.754, 9.118, 11.826], [8.222, 2.294, 13.409], [8.71, 4.314, 15.152], [3.387, 3.332, 10.53], [4.328, 7.146, 10.785], [0.199, 6.823, 6.484], [8.494, 9.266, 7.056], [4.538, 7.1, 6.005], [6.724, 8.22, 5.484], [3.936, 1.185, 13.499], [2.01, 3.928, 13.751], [7.877, 6.436, 7.118], [0.592, 8.653, 9.05], [1.943, 3.941, 11.026], [10.077, 9.801, 9.533], [9.039, 0.421, 9.976], [0.278, 7.315, 11.706], [6.5, 8.914, 13.248], [7.638, 0.006, 9.294], [7.846, 6.461, 12.018], [4.642, 7.151, 16.692], [3.407, 5.007, 6.985], [8.854, 4.558, 8.913], [1.053, 6.05, 12.352], [5.357, 8.448, 6.422], [7.991, 5.14, 12.936], [4.016, 9.436, 6.764], [1.443, 0.608, 12.577], [8.147, 7.855, 6.274], [7.968, 3.675, 6.654], [6.979, 1.038, 6.946], [7.304, 10.127, 7.767], [3.072, 0.698, 12.266], [5.188, 5.784, 10.413], [7.331, 10.277, 13.654], [4.506, 4.257, 7.901], [0.11, 7.644, 7.886], [5.345, 5.358, 8.814], [7.539, 7.702, 13.002], [3.329, 9.028, 8.213], [9.567, 7.525, 5.506], [6.842, 2.643, 7.282], [8.03, 3.417, 11.148], [9.827, 0.198, 13.992], [3.285, 9.603, 11.855], [8.54, 0.702, 13.104], [4.493, 4.452, 11.096], [5.664, 8.515, 14.566], [6.683, 6.145, 10.936], [1.266, 4.442, 12.423], [0.263, 8.613, 12.669], [3.39, 1.791, 11.047], [10.752, 3.118, 24.496], [1.856, 5.927, 17.008], [9.093, 7.897, 18.763], [10.75, 9.808, 22.971], [5.5, 8.69, 22.684], [7.17, 4.849, 20.821], [5.323, 6.142, 20.401], [5.5, 5.968, 22.485], [5.501, 3.438, 22.675], [7.248, 3.119, 24.494], [5.654, 2.405, 18.962], [9.0, 8.694, 22.678], [5.443, 0.93, 20.472], [7.25, 4.557, 22.965], [10.753, 5.924, 24.436], [10.748, 0.675, 24.448], [5.642, -0.198, 18.772], [1.999, 8.688, 22.679], [10.782, 4.897, 20.807], [3.808, 4.749, 20.828], [1.999, 7.216, 24.068], [3.754, -0.304, 20.903], [3.712, 3.435, 19.033], [9.001, 3.443, 22.682], [0.447, 6.493, 15.836], [2.184, 4.963, 18.883], [10.794, 2.075, 20.675], [7.262, 9.027, 19.065], [5.508, 0.717, 22.487], [9.0, 5.971, 22.482], [3.747, 8.364, 24.498], [7.266, 9.989, 20.847], [3.486, 4.939, 16.27], [3.98, -0.119, 16.525], [7.344, 3.543, 19.314], [2.0, 1.969, 24.073], [9.045, 6.459, 20.368], [5.5, 7.218, 24.071], [5.731, 3.942, 15.251], [8.58, -0.009, 18.641], [10.752, 4.555, 22.965], [3.751, 5.922, 24.44], [2.005, 5.966, 22.482], [10.748, 8.366, 24.495], [3.75, 9.803, 22.97], [1.978, -0.116, 16.561], [7.25, 5.925, 24.439], [7.251, 8.367, 24.497], [9.001, 0.723, 22.487], [2.044, 0.861, 20.335], [2.002, 3.436, 22.678], [3.79, 7.325, 20.309], [3.752, 3.116, 24.495], [3.751, 4.554, 22.965], [8.999, 7.221, 24.067], [5.502, 1.971, 24.069], [3.753, 0.674, 24.44], [9.053, 1.02, 20.373], [1.996, 0.716, 22.49], [0.442, 4.336, 17.179], [7.014, 7.295, 20.092], [7.25, 9.809, 22.972], [10.815, 3.607, 19.229], [0.328, 7.456, 20.53], [1.934, 2.409, 18.852], [9.001, 1.97, 24.074], [5.23, 5.059, 18.585], [10.683, 10.018, 20.605], [7.255, 0.676, 24.447], [4.06, 2.47, 17.187], [3.74, 2.112, 20.526], [2.063, 6.366, 20.374], [7.209, 4.105, 17.283], [3.696, 2.825, 14.958], [1.595, 7.415, 18.401], [9.07, 2.578, 18.941], [6.535, 1.341, 16.198], [10.614, 9.479, 17.115], [6.921, 8.823, 16.918], [1.601, 9.537, 14.77], [1.714, 1.669, 15.863], [7.317, 2.056, 20.731], [1.885, 10.145, 18.69], [5.17, 0.982, 17.318], [9.022, 5.132, 18.919], [5.341, 5.242, 16.624], [9.0, 1.989, 16.082], [8.992, 5.92, 16.753], [6.816, 6.435, 15.951], [0.432, 8.838, 18.945], [10.701, 3.198, 15.251], [7.462, 3.117, 15.799], [8.678, -0.115, 16.381], [9.264, 6.83, 11.325]]}, "notes_on_the_results": {"known_limit": "Where our DFT code holds a lanthanide's 4f shell in the core, it uses pslibrary's PAW files with an added f projector. That projector was set by agreement with VASP, so a repeat in VASP isn't wholly independent. "}, "run_times": ["melt and quench of 2 cells with the learned potential PET-MAD, 64 runs (166 atoms): 2,433 to 7,972 s each on 4 vCPUs (AMD EPYC, Intel Xeon).", "r²SCAN relaxation in our DFT code, 128 runs (166 atoms): 126 to 1,040 s each on 16 vCPUs (AMD EPYC, Intel Xeon).", "HSE06 single point in our DFT code, 4 runs (166 atoms): 474 to 921 s each on 16 vCPUs (AMD EPYC)."]}